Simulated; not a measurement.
{"material": "amorphous La₂Ti₂O₇ on InGaAs₂", "family": "amorphous insulators on silicon, germanium and other cubic channels", "design": {"channel": "InGaAs2", "host": "Ti", "guest": "La", "share": 0.5, "nitrogen": 0}, "what": "one cell of amorphous La₂Ti₂O₇", "formula": "La18Ti18O63", "method": "Quenched from the melt with the learned potential PET-MAD, which also gave the vibrations, and relaxed with its cell in r²SCAN (our DFT code). The gap with vibrations is from one snapshot, so its difference from the gap at rest is noisy. A gap is at Γ. It passes over one filled level for every 20 anions, and up to as many empty ones that are spread over fewer than ten atoms. The optical permittivity is from r²SCAN in VASP.", "check_against_measurements": {"summary": "This method failed its check, against internal photoemission from one group on 12 channels and photoemission from seven groups on silicon. Between channels, a change in the insulator's conduction edge over the channel's valence edge was 0.68 eV off (root mean square), where 0.5 was allowed and predicting no change gives 0.70. A change of insulator was 0.69 eV off for electrons, against 0.64, and 0.87 for holes, against 0.92. Without silica, both were about twice as far off as predicting no change. Against internal photoemission, the conduction edges of insulators other than silica lay 0.5 eV too low on silicon, on average, and 0.5 eV too high on germanium. Barriers for holes were 0.7 eV too high on average, and Al₂O₃'s and HfO₂'s on silicon 0.9 to 2.3 eV too high. Nine of the alloy channels weren't compared, SiGe among them. The channel's gap, which the barrier for electrons subtracts, is unchecked, as are the density, the permittivity and the bonds.", "properties": {}}, "caveats": ["By our own rule, a cell is partly crystallised if its cations' strongest Bragg peak is over half a perfect crystal's. Glassy ones have 0.15 to 0.4 of it, and some lie between.", "The hybrid's gaps of these glasses can miss those of real films by about 2 eV either way. Silica's is 9.9 eV against a measured 8.9 (Afanas'ev and Stesmans, 2000)."], "quench_ps": 15.3, "partly_crystallised": false, "density_g_cm3": 5.046, "optical_permittivity_zz": 4.358, "gap_ev": {"r2scan": 3.903, "hse06": 5.115, "dielectric_dependent_pbe0": 5.684, "dielectric_dependent_pbe0_with_vibrations": 5.428}, "cations": {"La": {"anions_around": 7.722, "median_bond_angstrom": 2.511}, "Ti": {"anions_around": 5.111, "median_bond_angstrom": 1.875}}, "largest_force_left_ev_angstrom": 0.049, "structure_from_learned_potential": {"lattice_angstrom": [[11.29, 0.0, 0.0], [0.0, 11.29, 0.0], [0.0, 0.0, 11.29]], "sites_fractional": [["La", 0.2643, 0.9312, 0.4011], ["O", 0.2304, 0.212, 0.4638], ["O", 0.7821, 0.7941, 0.7281], ["Ti", 0.7143, 0.1699, 0.5157], ["La", 0.1084, 0.2631, 0.2341], ["Ti", 0.5766, 0.3175, 0.0278], ["Ti", 0.5696, 0.7418, 0.3797], ["La", 0.9539, 0.6881, 0.8312], ["O", 0.5633, 0.7554, 0.2221], ["O", 0.4233, 0.0428, 0.4639], ["O", 0.9908, 0.4448, 0.1836], ["Ti", 0.4483, 0.493, 0.3663], ["O", 0.6, 0.269, 0.8749], ["O", 0.8177, 0.7538, 0.1869], ["O", 0.2449, 0.7816, 0.2522], ["Ti", 0.033, 0.179, 0.9383], ["Ti", 0.0503, 0.486, 0.0424], ["O", 0.5597, 0.4831, 0.0489], ["La", 0.4758, 0.1899, 0.3215], ["Ti", 0.7404, 0.8134, 0.0465], ["O", 0.4336, 0.7938, 0.4393], ["O", 0.4009, 0.3214, 0.0163], ["O", 0.1208, 0.7941, 0.9427], ["O", 0.82, 0.0465, 0.5387], ["Ti", 0.1777, 0.1737, 0.6445], ["La", 0.3658, 0.671, 0.6142], ["O", 0.877, 0.8338, 0.969], ["O", 0.6961, 0.0136, 0.7817], ["Ti", 0.0452, 0.8071, 0.5455], ["La", 0.9642, 0.3619, 0.5507], ["La", 0.266, 0.3754, 0.8459], ["O", 0.4309, 0.3528, 0.4662], ["O", 0.8967, 0.5085, 0.6984], ["O", 0.0431, 0.0204, 0.9093], ["La", 0.2245, 0.9364, 0.8266], ["La", 0.7845, 0.1378, 0.1707], ["O", 0.0403, 0.8456, 0.7025], ["La", 0.5512, 0.0473, 0.9402], ["O", 0.6999, 0.973, 0.0718], ["O", 0.1906, 0.7506, 0.5166], ["La", 0.8001, 0.3863, 0.8476], ["O", 0.1549, 0.0034, 0.1904], ["O", 0.8909, 0.9868, 0.2884], ["O", 0.115, 0.4104, 0.4137], ["O", 0.4026, 0.9478, 0.2138], ["Ti", 0.2989, 0.0394, 0.1311], ["Ti", 0.3817, 0.4506, 0.116], ["O", 0.0225, 0.162, 0.612], ["O", 0.5589, 0.7267, 0.6819], ["O", 0.704, 0.6602, 0.9977], ["O", 0.576, 0.1539, 0.5912], ["O", 0.0581, 0.953, 0.4694], ["Ti", 0.3925, 0.7688, 0.1864], ["O", 0.9186, 0.7118, 0.5263], ["O", 0.6524, 0.5027, 0.7624], ["Ti", 0.633, 0.862, 0.7519], ["La", 0.7619, 0.53, 0.1448], ["O", 0.9488, 0.2086, 0.3747], ["O", 0.4934, 0.3906, 0.2462], ["O", 0.1223, 0.627, 0.0942], ["O", 0.3082, 0.18, 0.203], ["O", 0.2517, 0.0234, 0.6287], ["O", 0.1062, 0.3362, 0.9875], ["O", 0.3355, 0.5383, 0.9824], ["O", 0.1729, 0.3568, 0.6378], ["O", 0.5975, 0.8355, 0.9053], ["Ti", 0.8554, 0.7245, 0.3536], ["O", 0.7432, 0.3365, 0.0623], ["La", 0.7365, 0.6237, 0.6044], ["La", 0.8936, 0.0096, 0.7498], ["O", 0.9763, 0.1702, 0.0919], ["La", 0.1616, 0.5946, 0.3034], ["O", 0.4715, 0.9638, 0.7299], ["La", 0.5366, 0.3519, 0.6695], ["O", 0.3371, 0.0332, 0.9735], ["O", 0.8191, 0.5733, 0.3553], ["O", 0.1291, 0.5569, 0.8719], ["Ti", 0.252, 0.3667, 0.4957], ["O", 0.5625, 0.5809, 0.4429], ["O", 0.7131, 0.7848, 0.4364], ["Ti", 0.4241, 0.074, 0.6225], ["O", 0.3064, 0.7302, 0.8087], ["O", 0.1663, 0.1831, 0.8083], ["O", 0.7568, 0.3109, 0.583], ["O", 0.0137, 0.7485, 0.3206], ["O", 0.684, 0.1777, 0.3599], ["O", 0.3696, 0.2173, 0.6879], ["O", 0.573, 0.1775, 0.1155], ["La", 0.0281, 0.8488, 0.1326], ["O", 0.3087, 0.5313, 0.4532], ["O", 0.391, 0.5955, 0.2397], ["La", 0.5226, 0.6255, 0.8931], ["O", 0.907, 0.5244, 0.9736], ["O", 0.3661, 0.7578, 0.035], ["Ti", 0.9377, 0.0547, 0.4208], ["O", 0.9072, 0.2069, 0.8446], ["O", 0.3993, 0.4928, 0.7271], ["Ti", 0.2278, 0.669, 0.9432], ["O", 0.2432, 0.4216, 0.1921]]}, "structure_after_r2scan": {"lattice_angstrom": [[11.568, 0.103, 0.0], [0.103, 11.364, -0.086], [0.0, -0.086, 10.941]], "sites_fractional": [["La", 0.2654, 0.9347, 0.4042], ["O", 0.2347, 0.2119, 0.4604], ["O", 0.7747, 0.7886, 0.7296], ["Ti", 0.7161, 0.167, 0.5259], ["La", 0.1132, 0.264, 0.232], ["Ti", 0.5808, 0.3205, 0.0312], ["Ti", 0.5646, 0.741, 0.3819], ["La", 0.958, 0.6797, 0.819], ["O", 0.5579, 0.7511, 0.2212], ["O", 0.4255, 0.0415, 0.4613], ["O", 0.9951, 0.4495, 0.1886], ["Ti", 0.4461, 0.4909, 0.3677], ["O", 0.6056, 0.2687, 0.8747], ["O", 0.8179, 0.7605, 0.1868], ["O", 0.2394, 0.7837, 0.2491], ["Ti", 0.0331, 0.1805, 0.9341], ["Ti", 0.0471, 0.4867, 0.0416], ["O", 0.5608, 0.4865, 0.0488], ["La", 0.481, 0.1886, 0.3244], ["Ti", 0.7469, 0.8166, 0.0393], ["O", 0.4269, 0.7928, 0.4372], ["O", 0.4076, 0.3223, 0.0116], ["O", 0.1234, 0.7958, 0.9474], ["O", 0.8276, 0.0483, 0.5437], ["Ti", 0.1804, 0.1718, 0.64], ["La", 0.3636, 0.6691, 0.6133], ["O", 0.8818, 0.8326, 0.9596], ["O", 0.6925, 0.0098, 0.7815], ["Ti", 0.0423, 0.805, 0.5328], ["La", 0.9662, 0.3565, 0.5504], ["La", 0.267, 0.3718, 0.8475], ["O", 0.4292, 0.3525, 0.468], ["O", 0.8949, 0.5069, 0.6933], ["O", 0.041, 0.0205, 0.9138], ["La", 0.2181, 0.9361, 0.8252], ["La", 0.7902, 0.1435, 0.1736], ["O", 0.0362, 0.8465, 0.6978], ["La", 0.5508, 0.0479, 0.9432], ["O", 0.7113, 0.9769, 0.0683], ["O", 0.1848, 0.743, 0.5137], ["La", 0.7973, 0.3831, 0.8426], ["O", 0.156, 0.01, 0.1914], ["O", 0.8964, 0.9928, 0.2897], ["O", 0.1155, 0.4108, 0.4154], ["O", 0.3998, 0.9438, 0.2137], ["Ti", 0.2989, 0.0381, 0.1305], ["Ti", 0.3814, 0.4504, 0.1157], ["O", 0.0318, 0.1576, 0.5996], ["O", 0.5556, 0.7254, 0.6816], ["O", 0.7074, 0.6629, 0.9942], ["O", 0.5742, 0.1544, 0.5905], ["O", 0.0624, 0.9525, 0.4645], ["Ti", 0.3877, 0.7668, 0.1893], ["O", 0.9104, 0.7175, 0.5312], ["O", 0.6513, 0.5011, 0.76], ["Ti", 0.63, 0.859, 0.7509], ["La", 0.7613, 0.5349, 0.1428], ["O", 0.9509, 0.2132, 0.3727], ["O", 0.4943, 0.3897, 0.2447], ["O", 0.1207, 0.6244, 0.0932], ["O", 0.3141, 0.1785, 0.202], ["O", 0.2574, 0.0229, 0.6255], ["O", 0.1069, 0.3368, 0.989], ["O", 0.3322, 0.5377, 0.9817], ["O", 0.1717, 0.3534, 0.6412], ["O", 0.5979, 0.837, 0.9104], ["Ti", 0.849, 0.7289, 0.3575], ["O", 0.7432, 0.3398, 0.0655], ["La", 0.7316, 0.6198, 0.6015], ["La", 0.8869, 0.9942, 0.7639], ["O", 0.9761, 0.1777, 0.0922], ["La", 0.1611, 0.5968, 0.3058], ["O", 0.4752, 0.9643, 0.7302], ["La", 0.5336, 0.3518, 0.6729], ["O", 0.3389, 0.0294, 0.9692], ["O", 0.8098, 0.5795, 0.3565], ["O", 0.1303, 0.5576, 0.8637], ["Ti", 0.2505, 0.3672, 0.4967], ["O", 0.5573, 0.5806, 0.4444], ["O", 0.7052, 0.7877, 0.4373], ["Ti", 0.4266, 0.0749, 0.6246], ["O", 0.2985, 0.7326, 0.8043], ["O", 0.1654, 0.1782, 0.8094], ["O", 0.7603, 0.305, 0.596], ["O", 0.0079, 0.7504, 0.3289], ["O", 0.6885, 0.1833, 0.3657], ["O", 0.3707, 0.2172, 0.6938], ["O", 0.5794, 0.1798, 0.1185], ["La", 0.0284, 0.8558, 0.1372], ["O", 0.3056, 0.528, 0.4555], ["O", 0.3881, 0.5953, 0.2407], ["La", 0.5216, 0.6286, 0.8968], ["O", 0.9077, 0.5238, 0.9692], ["O", 0.3667, 0.7526, 0.033], ["Ti", 0.9455, 0.0615, 0.4267], ["O", 0.9096, 0.2056, 0.8376], ["O", 0.398, 0.4929, 0.7277], ["Ti", 0.2248, 0.6676, 0.9407], ["O", 0.2491, 0.4196, 0.1959]]}, "run_times": ["r²SCAN and HSE06 on the channel's crystal in our DFT code (8 atoms): 279 s on 16 vCPUs (AMD EPYC).", "melt, quench and vibrations of the glass with PET-MAD, 6 runs (99 atoms): 1,944 to 2,293 s each on 4 vCPUs (AMD EPYC).", "r²SCAN relaxation of the glass in our DFT code, 6 runs (99 atoms): 175 to 718 s each on 16 vCPUs (AMD EPYC, Intel Xeon).", "levels of the glass in our DFT code, once with HSE06 and twice with dielectric-dependent PBE0, 6 runs (99 atoms): 275 to 429 s each on 16 vCPUs (AMD EPYC, Intel Xeon).", "melt and quench of the insulator on the channel with PET-MAD, 10 runs (232 atoms): 532 to 1,101 s each on 16 vCPUs (AMD EPYC, Intel Xeon).", "r²SCAN relaxation of the stack in our DFT code, 10 runs (232 atoms): 402 to 1,232 s each on 16 vCPUs (AMD EPYC, Intel Xeon)."]}